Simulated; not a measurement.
{"formula": "Ca2Au7Zn12", "space_group": "P-6", "property": "electric field gradients and quadrupole couplings", "method": {"name": "r²SCAN", "program": "dft", "known_error": "These runs use's own PAW data, which differ from the ground state's."}, "notes": ["The gradients are for atoms at rest. Vzz is the tensor's principal value of largest size. A coupling is the size of eQVzz/h, for the isotope's tabulated quadrupole moment Q (Stone, IAEA, INDC(NDS)-0833, 2021). A site's number counts its element's sites in the structure's order.", "Spin–orbit coupling is left out, which can move the gradients at and beside Au. In our tests it moved some heavy elements' by next to nothing, and Bi's in Bi₂Se₃ by over half."], "caution": "Some of these results are doubtful; see the notes after them.", "structure": {"cell": {"a": 10.101, "c": 4.156}, "sites": [["Ca", "1a", 0, 0, 0], ["Ca", "1d", "1/3", "2/3", 0.5], ["Au", "1e", "2/3", "1/3", 0], ["Au", "3j", 0.0343, 0.4784, 0], ["Au", "3k", 0.2387, 0.231, 0.5], ["Zn", "3j", 0.1563, 0.7731, 0], ["Zn", "3j", 0.3722, 0.1916, 0], ["Zn", "3k", 0.0154, 0.2907, 0.5], ["Zn", "3k", 0.5474, 0.407, 0.5]], "relaxed_in": "r²SCAN", "starting_structure": "a guess, made by putting other elements into another crystal's structure, and relaxing or resizing it with learned potentials"}, "values": {"sites": {"Ca1": {"Vzz_1e21_V_per_m2": -0.32, "asymmetry": 0.0, "isotope": "43Ca", "quadrupole_coupling_size_MHz": 0.314, "highest_NQR_line_MHz": 0.067}, "Ca2": {"Vzz_1e21_V_per_m2": -1.36, "asymmetry": 0.0, "isotope": "43Ca", "quadrupole_coupling_size_MHz": 1.34, "highest_NQR_line_MHz": 0.287}, "Au1": {"Vzz_1e21_V_per_m2": -5.35, "asymmetry": 0.0, "Vzz_axis": "along c", "isotope": "197Au", "quadrupole_coupling_size_MHz": 70.8, "highest_NQR_line_MHz": 35.4}, "Au2": {"Vzz_1e21_V_per_m2": -7.36, "asymmetry": 0.42, "Vzz_axis": "at right angles to c", "isotope": "197Au", "quadrupole_coupling_size_MHz": 97.3, "highest_NQR_line_MHz": 50.1}, "Au3": {"Vzz_1e21_V_per_m2": 24.7, "asymmetry": 0.78, "Vzz_axis": "at right angles to c", "isotope": "197Au", "quadrupole_coupling_size_MHz": 327, "highest_NQR_line_MHz": 180}, "Zn1": {"Vzz_1e21_V_per_m2": -2.54, "asymmetry": 0.38, "isotope": "67Zn", "quadrupole_coupling_size_MHz": 7.51, "highest_NQR_line_MHz": 2.19}, "Zn2": {"Vzz_1e21_V_per_m2": 3.32, "asymmetry": 0.23, "isotope": "67Zn", "quadrupole_coupling_size_MHz": 9.79, "highest_NQR_line_MHz": 2.91}, "Zn3": {"Vzz_1e21_V_per_m2": -2.07, "asymmetry": 0.78, "isotope": "67Zn", "quadrupole_coupling_size_MHz": 6.1, "highest_NQR_line_MHz": 1.67}, "Zn4": {"Vzz_1e21_V_per_m2": 4.13, "asymmetry": 0.66, "isotope": "67Zn", "quadrupole_coupling_size_MHz": 12.2, "highest_NQR_line_MHz": 3.41}}}, "ground_state": {"method": "r²SCAN", "program": "dft", "energy_above_hull_meV_per_atom": 0, "magnetic_order": "none"}, "notes_on_the_results": {"notes": ["At Au2, a coarser mesh of k-points changes the gradient by 6%.", "By Löwdin's projections in the DFT code, Au1's d orbitals hold 9.77 electrons, and dxy + dx²−y² − (dxz + dyz)/2 − dz² is 0.00, with z along the axis of Vzz; Au2's d orbitals hold 9.76 electrons, and dxy + dx²−y² − (dxz + dyz)/2 − dz² is 0.00, with z along the axis of Vzz; Au3's d orbitals hold 9.76 electrons, and dxy + dx²−y² − (dxz + dyz)/2 − dz² is −0.03, with z along the axis of Vzz. These counts move charge from anions to cations, so they compare only between sites with like neighbours, and to about 0.03 electron. A positive imbalance makes Vzz more positive, but uneven p orbitals, which aren't counted, often outweigh it.", "The gradient at Au1, Au2 and Au3 is less sure than the known error says. Those of linear gold(I) were 11 to 38% too small, and those of square-planar gold(III) up to 1.9 mm/s off, most of all where the measured one is near zero.", "At Ca1, Ca2, Zn1, Zn2, Zn3 and Zn4, a coarser mesh of k-points may change the gradient by up to a quarter, or by 0.04 × 10²¹ V/m² where it is small.", "The remaining notes are on the crystal's structure and ground state.", "Learned potentials relaxed some other structures of this formula and put them higher, and DFT didn't calculate them, so one may still be lower."]}, "run_times": {"this_property": ["r²SCAN single point with electric field gradients (21 atoms, 735 k-points): 2.5 min on 4 vCPUs (Intel Xeon).", "r²SCAN single point with electric field gradients on a coarser k-mesh as a check (21 atoms, 300 k-points): 2.7 min on 4 vCPUs (Intel Xeon).", "r²SCAN single point (21 atoms, 300 k-points): 32 s on 16 vCPUs (AMD EPYC).", "Together these used 29 vCPU-minutes."]}}